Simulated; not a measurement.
{"formula": "Y3Ru2Pd", "space_group": "P4/mmm", "property": "Bader charges", "method": {"name": "r²SCAN, with Bader's analysis of the density", "program": "our DFT code", "known_error": "In our tests on over 100 crystals, our DFT code's and VASP's mean charges of an element differed by 0.01 e in the median, and by about 0.3 e at most, in perchlorates, where our DFT code's match a calculation with all the electrons."}, "notes": ["A Bader charge is not an oxidation state: in a salt it's usually smaller, and in an alloy it also counts how the atoms share the space.", "Our own script averages the atoms' charges, and gives any maximum of the density on a bond between two like atoms of a non-metal or metalloid to those atoms.", "Electrons between the atoms, as in an electride, count as an atom's unless the density has a maximum there."], "structure": {"cell": {"a": 3.438, "c": 10.208}, "sites": [["Y", "1a", 0, 0, 0], ["Y", "2g", 0, 0, 0.3252], ["Ru", "2h", 0.5, 0.5, 0.1692], ["Pd", "1d", 0.5, 0.5, 0.5]], "relaxed_in": "r²SCAN", "starting_structure": "a calculated one from the Open Quantum Materials Database"}, "values": {"mean_charges_e": {"Y": 1.55, "Ru": -1.62, "Pd": -1.4}, "mean_basin_volumes_Å3": {"Y": 14.7, "Ru": 25.5, "Pd": 25.5}}, "ground_state": {"method": "r²SCAN", "program": "our DFT code", "energy_above_hull_meV_per_atom": 2, "magnetic_order": "none"}, "run_times": {"this_property": ["Our DFT code, r²SCAN single point with Bader charges (6 atoms, 726 k-points): 19 s on 4 vCPUs (AMD EPYC)."]}}